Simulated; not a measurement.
{"formula": "TiTaB", "space_group": "Cmcm", "property": "optical response and colour of a metal", "method": {"name": "r²SCAN", "program": "dft", "known_error": "In our tests on 21 metals, its reflectance near 633 nm missed the measured one by 4 percentage points in the median, but by 19 to 28 in copper, TiN and AuAl₂, and in an earlier test by 38 in VN."}, "notes": ["The spectrum is that of independent particles, without local fields or spin–orbit coupling. The free electrons' damping isn't calculated, but taken as 0.1 eV. The transitions between bands are smeared by 0.1 eV, and their lifetimes, which would smooth peaks and dips, are left out.", "A reflectance is a flat surface's at normal incidence, and the colour is that of its mirror reflection in daylight. They and ε are means over polarisations. The film is free-standing and has that mean ε, and the sunlight is AM1.5G. The sphere is far smaller than the wavelength, and a value for a range is a mean over photon energy.", "The lowest plasmon is taken as the first energy at which ε₁ rises through zero with an ε₂ under 2, or under 5 if that zero is sharp. The strongest peak of energy loss can lie far higher. Over 8 eV ε₁ often grazes zero, so the plasmon can be many eV wide, and another zero could have counted. Its energy hasn't been tested against measurement."], "values": {"unscreened_plasma_energy_of_free_electrons_eV": 5.43, "least_unscreened_plasma_energy_over_polarisations_eV": 3.44, "polarisation_of_plasmon_and_onset": "along c", "lowest_plasmon_eV": 21.29, "interband_onset_eV": null, "reflectance_percent": {"450 nm": 47, "550 nm": 44, "633 nm": 46, "650 nm": 48}, "permittivity_at_633_nm": {"ε1": 2.3, "ε2": 13}, "interband_ε2": {"0.5 eV": 53, "0.75 eV": 33, "1 eV": 21, "1.25 eV": 19, "1.5 eV": 17, "2 eV": 13, "3 eV": 16, "5 eV": 12}, "colour_CIELAB": {"L*": 73, "a*": 3, "b*": -3, "C*": 4}, "sunlight_absorbed_by_an_opaque_piece_percent": 42, "daylight_through_a_10_nm_film_percent": 31, "width_of_hyperbolic_range_eV": 0.0, "absorption_of_a_small_sphere_in_water_um2_per_um3": {"400 to 700 nm": 14, "700 to 1350 nm": 6.3}, "mean_interband_ε2_from_800_to_2500_nm": 27}, "structure": {"cell": {"a": 3.293, "b": 15.553, "c": 3.075}, "sites": [["Ti", "4c", 0, 0.0799, 0.25], ["Ta", "4c", 0, 0.3047, 0.25], ["B", "4c", 0, 0.4693, 0.25]], "relaxed_in": "r²SCAN", "starting_structure": "a calculated one from the Alexandria database"}, "ground_state": {"method": "r²SCAN", "program": "dft", "energy_above_hull_meV_per_atom": 73, "magnetic_order": "none"}, "notes_on_the_results": {"notes": ["The free electrons' plasma energy is 5.43 eV (5.2 along a, 3.4 along b and 7.1 along c). The plasmon is given for light polarised along c, where the crystal conducts best. That polarisation's ε₁ first rises through zero at 2.14 eV, but with an ε₂ of 11 that is too damped to count as a plasmon. The lowest zero that is sharp, or has little loss, is the plasmon at 21.29 eV.", "Up to 8 eV, the mean ε₂ of the transitions between bands has a local peak of 17 at 2.8 eV. For light polarised along c, the ε₂ of the transitions between bands is already over 1 at 0.3 eV, the lowest energy that is looked at, so no onset is given. A clear window, in which it stays under 1 just above the plasmon, is looked for only where the plasmon lies under 5 eV.", "At 633 nm, by axis, ε is 3.3 + 14i along a, 6.9 + 15i along b and −3.2 + 9.9i along c. Depending on the polarisation, it reflects 44% along a, 44% along b and 50% along c, a contrast of 6 points.", "The absorption of a small sphere of it in water has no strong, clear peak between 0.5 and 5 eV, but rises to 45 μm² per μm³ by 5 eV. The sphere's plasmon needs ε₁ near −3.5 and a small ε₂.", "From 4.19 eV to 5.19 eV, ε₁ is negative for one polarisation and positive for another, and that is the widest of several such stretches. But to count as hyperbolic it has to be larger in size than ε₂ in both, and no such range is 0.05 eV wide. Within that stretch it comes nearest at 4.84 eV, where ε is −0.91 + 13i along a, 2.9 + 12i along b and −3.2 + 11i along c."]}, "run_times": {"this_property": ["r²SCAN single point with independent-particle optics (6 atoms, 800 k-points, 76 bands, k·p interpolation between the k-points): 40 s on 4 vCPUs (AMD EPYC)."]}}